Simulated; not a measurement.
{"formula": "Ti4O3N", "space_group": "Pm-3m", "property": "plasma frequency and Fermi velocity", "method": {"name": "r²SCAN", "program": "The DFT code and BoltzTraP2 26.3.1", "known_error": "In our tests on 28 metals, its plasma frequencies missed the measured ones by 13% in the median and were mostly too high, most of all in the magnets Fe and FeSn, at 1.7 and 2.6 times the measured."}, "notes": ["BoltzTraP2 interpolated the bands from 110 irreducible k-points. The sums over the Fermi surface are at 300 K, without spin–orbit coupling. The plasma frequency is Drude's, unscreened. All electrons are taken to have one mean free path λ, which isn't calculated. Correlations that make electrons heavier are left out.", "These are the figures of the magnetic order that is given, and can change much with that order.", "The remaining notes are on the crystal's structure and ground state.", "Without a U, r²SCAN can turn an insulating oxide or halide with moments into a metal.", "r²SCAN can give a metal moments that are too large, or that the real one lacks, and can choose the wrong order."], "values": {"plasma_frequency_eV": 6.43, "rms_fermi_velocity_1e5_m_per_s": 5.15, "resistivity_times_mean_free_path_1e-16_ohm_m2": 6.3, "spin_polarisation_of_current_percent": -1}, "structure": {"cell": {"a": 4.262}, "sites": [["Ti", "1a", 0, 0, 0], ["Ti", "3c", 0, 0.5, 0.5], ["O", "3d", 0.5, 0, 0], ["N", "1b", 0.5, 0.5, 0.5]], "relaxed_in": "r²SCAN", "starting_structure": "an ordered model of a disordered alloy, made by putting other elements into a structure from the Materials Project or the Crystallography Open Database and relaxing it with the learned potential PET-OMat"}, "ground_state": {"method": "r²SCAN", "program": "dft", "energy_above_hull_meV_per_atom": 207, "magnetic_order": "ferrimagnetic"}, "notes_on_the_results": {"notes": ["The mean plasma frequency is 4.53 eV for the majority spin and 4.57 eV for the minority spin, which add in squares. In these sums the two spins have 0.29 and 0.29 states per eV and atom, with root-mean-square velocities of 5.16 and 5.14 × 10⁵ m/s. With one relaxation time, the current's spin polarisation is 1%, in favour of the minority spin."]}, "run_times": {"this_property": ["r²SCAN single point with band energies, 2 runs (8 atoms, 1,024 k-points, spin-polarised): 15 s (bands at 56 k-points) and 18 s (bands at 110 k-points) on 4 vCPUs (AMD EPYC).", "r²SCAN single point with band energies (8 atoms, 1,024 k-points, bands at 320 k-points, spin-polarised): 10 s on 16 vCPUs (AMD EPYC).", "BoltzTraP2, band interpolation and Boltzmann transport, 2 runs (8 atoms, 12 bands): 10 s (110 irreducible k-points) and 11 s (56 irreducible k-points) on 4 vCPUs (AMD EPYC).", "Together these used 6.3 vCPU-minutes."]}}